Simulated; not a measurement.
{"formula": "BaIn7", "space_group": "P4/mmm", "property": "electric field gradients and quadrupole couplings", "method": {"name": "r²SCAN", "program": "dft", "known_error": "In our tests on 74 crystals, 83 quadrupole couplings of various elements lay typically 10% from the measured ones, and within 25% four times in five, though small ones can be far off."}, "notes": ["The gradients are for atoms at rest. Vzz is the tensor's principal value of largest size. A coupling is the size of eQVzz/h, for the isotope's tabulated quadrupole moment Q (Stone, IAEA, INDC(NDS)-0833, 2021). A site's number counts its element's sites in the structure's order.", "Spin–orbit coupling is left out, which can move the gradients at and beside In. In our tests it moved some heavy elements' by next to nothing, and Bi's in Bi₂Se₃ by over half."], "caution": "Some of these results are doubtful; see the notes after them.", "structure": {"cell": {"a": 5.255, "c": 8.631}, "sites": [["Ba", "1a", 0, 0, 0], ["In", "1b", 0, 0, 0.5], ["In", "2h", 0.5, 0.5, 0.1634], ["In", "4i", 0, 0.5, 0.3225]], "relaxed_in": "r²SCAN", "starting_structure": "a guess, made by putting other elements into another crystal's structure, and relaxing or resizing it with learned potentials"}, "values": {"sites": {"Ba": {"Vzz_1e21_V_per_m2": -0.32, "asymmetry": 0.0, "isotope": "137Ba", "quadrupole_coupling_size_MHz": 1.81, "highest_NQR_line_MHz": 0.905}, "In1": {"Vzz_1e21_V_per_m2": -2.46, "asymmetry": 0.0, "Vzz_axis": "along c", "isotope": "115In", "quadrupole_coupling_size_MHz": 46.0, "highest_NQR_line_MHz": 7.67}, "In2": {"Vzz_1e21_V_per_m2": -4.3, "asymmetry": 0.0, "Vzz_axis": "along c (towards a neighbouring In)", "isotope": "115In", "quadrupole_coupling_size_MHz": 80.2, "highest_NQR_line_MHz": 13.4}, "In3": {"Vzz_1e21_V_per_m2": -5.87, "asymmetry": 0.24, "Vzz_axis": "along c (towards a neighbouring In)", "isotope": "115In", "quadrupole_coupling_size_MHz": 110, "highest_NQR_line_MHz": 18.2}}}, "ground_state": {"method": "r²SCAN", "program": "dft", "energy_above_hull_meV_per_atom": 0, "magnetic_order": "none"}, "notes_on_the_results": {"notes": ["At In1, a coarser mesh of k-points changes the gradient by 11%.", "By Löwdin's projections, In1's p orbital along the axis of Vzz holds 0.73 electrons, and the two across it 0.67 each on average; In2's p orbital along the axis of Vzz holds 0.74 electrons, and the two across it 0.71 each on average; In3's p orbital along the axis of Vzz holds 0.67 electrons, and the two across it 0.59 each on average. These counts move charge from anions to cations, so they compare only between sites with like neighbours, and to about 0.03 electron. In our tests an imbalance of under 0.2 electron followed the gradient poorly.", "At Ba, a coarser mesh of k-points may change the gradient by up to a quarter, or by 0.04 × 10²¹ V/m² where it is small."]}, "run_times": {"this_property": ["r²SCAN single point with electric field gradients (8 atoms, 1,690 k-points): 12 s on 16 vCPUs (AMD EPYC).", "r²SCAN single point with electric field gradients (8 atoms, 720 k-points): 19 s on 4 vCPUs (AMD EPYC).", "r²SCAN single point (8 atoms, 384 k-points): 14 s on 4 vCPUs (AMD EPYC).", "Together these used 5.4 vCPU-minutes."]}}